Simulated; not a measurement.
{"series": "Core levels of the fluoromethanes, as free molecules", "what_changes": "the number of F", "about": "These values are gathered from the members' own records, and the series may have further members that aren't given here. A pair of members is compared in the methods that have both. The methods disagree on it if two put it in opposite orders, each by more than any stated margin, and it's otherwise too close to tell if one is within that margin. Signs are counted likewise. A percentage is null where the mean size is within the margin. Agreement between methods doesn't show that they're right.", "quantities": [{"quantity": "C 1s binding energy from the vacuum level, in eV", "methods_and_checks": ["Plane-wave PAW DFT in VASP 6.6.1, as the difference of total energies with and without a core hole, corrected on a surface for the hole's periodic images. Each functional takes the same structure, which r²SCAN+rVV10 in our DFT code relaxed, mostly from a learned potential's proposal. Each element's binding energies are tied to one measured line, so the functionals' agreement on their size shows little, and it's their changes between members that test them. The runs have a frozen core, and on our test molecules r²SCAN's 2p shifts of Al, Si, P and S were on average 6 to 7% larger than all-electron PySCF's, by up to 0.6 eV, and some metals' were off by as large a share or more. A small shift whose initial- and final-state parts nearly cancel can be off by a larger one. A member with unlike atoms of an element gives the sort that its note names. Unless the quantity names an element, that atom can be of another element from one member to the next, as the one that binds comes first. Outside metals each face has its own zero, its vacuum level, so a change of binding energy between faces includes that of their potentials, and spectra wouldn't show it as it stands. Members can differ in their site and coverage, and their own records have the known errors."], "members": [{"member": "CH4", "note": "1s of C bonded to 4 H", "r²SCAN": 290.84, "HSE06": 290.84, "RPBE": 290.84, "PBEsol": 290.84}, {"member": "CH3F", "note": "1s of C bonded to 3 H and F", "r²SCAN": 293.6, "HSE06": 293.63, "RPBE": 293.5, "PBEsol": 293.54}, {"member": "CH2F2", "note": "1s of C bonded to 2 H and 2 F", "r²SCAN": 296.35, "HSE06": 296.44, "RPBE": 296.12, "PBEsol": 296.21}, {"member": "CHF3", "note": "1s of C bonded to H and 3 F", "r²SCAN": 299.07, "HSE06": 299.25, "RPBE": 298.72, "PBEsol": 298.85}, {"member": "CF4", "note": "1s of C bonded to 4 F", "HSE06": 301.98, "RPBE": 301.22, "PBEsol": 301.4}]}, {"quantity": "F 1s binding energy from the vacuum level, in eV", "methods_and_checks": ["Plane-wave PAW DFT in VASP 6.6.1, as the difference of total energies with and without a core hole, corrected on a surface for the hole's periodic images. Each functional takes the same structure, which r²SCAN+rVV10 in our DFT code relaxed, mostly from a learned potential's proposal. Each element's binding energies are tied to one measured line, so the functionals' agreement on their size shows little, and it's their changes between members that test them. The runs have a frozen core, and on our test molecules r²SCAN's 2p shifts of Al, Si, P and S were on average 6 to 7% larger than all-electron PySCF's, by up to 0.6 eV, and some metals' were off by as large a share or more. A small shift whose initial- and final-state parts nearly cancel can be off by a larger one. A member with unlike atoms of an element gives the sort that its note names. Unless the quantity names an element, that atom can be of another element from one member to the next, as the one that binds comes first. Outside metals each face has its own zero, its vacuum level, so a change of binding energy between faces includes that of their potentials, and spectra wouldn't show it as it stands. Members can differ in their site and coverage, and their own records have the known errors."], "members": [{"member": "CH3F", "note": "1s of F bonded to C", "r²SCAN": 692.85, "HSE06": 692.82, "RPBE": 692.83, "PBEsol": 692.96}, {"member": "CH2F2", "note": "1s of F bonded to C", "r²SCAN": 693.71, "HSE06": 693.7, "RPBE": 693.62, "PBEsol": 693.76}, {"member": "CHF3", "note": "1s of F bonded to C", "r²SCAN": 694.56, "HSE06": 694.57, "RPBE": 694.39, "PBEsol": 694.55}, {"member": "CF4", "note": "1s of F bonded to C", "r²SCAN": 695.39, "HSE06": 695.42, "RPBE": 695.15, "PBEsol": 695.33}], "agreement": {"margin": 0.1, "all methods": {"on_each_member's_sign": {"agree": 4, "disagree": 0}, "on_each_pair's_order": {"agree": 6, "disagree": 0}}, "HSE06 against r²SCAN": {"on_each_member's_sign": {"agree": 4, "disagree": 0}, "on_each_pair's_order": {"agree": 6, "disagree": 0}, "mean_difference": 0.0, "mean_absolute_difference_as_percent_of_the_mean_size": 0.0, "mean_absolute_difference_in_changes_between_members_as_percent_of_their_mean_size": 2.4}, "RPBE against r²SCAN": {"on_each_member's_sign": {"agree": 4, "disagree": 0}, "on_each_pair's_order": {"agree": 6, "disagree": 0}, "mean_difference": -0.13, "mean_absolute_difference_as_percent_of_the_mean_size": 0.0, "mean_absolute_difference_in_changes_between_members_as_percent_of_their_mean_size": 8.7}, "PBEsol against r²SCAN": {"on_each_member's_sign": {"agree": 4, "disagree": 0}, "on_each_pair's_order": {"agree": 6, "disagree": 0}, "mean_difference": 0.0225, "mean_absolute_difference_as_percent_of_the_mean_size": 0.0, "mean_absolute_difference_in_changes_between_members_as_percent_of_their_mean_size": 6.7}}}]}